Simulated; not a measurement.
{"formula": "ZrW2O8", "space_group": "P2_13", "property": "relaxed structure and ground state", "method": {"name": "vdW-DF2", "program": "VASP 6.6.1", "in_general": "The crystal is relaxed with density functional theory in VASP, a plane-wave PAW code, using vdW-DF2, a nonlocal van der Waals functional, with spin. DFT starts from a learned potential's guess (PET-MAD or PET-OMat) where that lies near the starting structure, and from the starting structure too where the guess goes far. A few collinear magnetic orders are tried wherever a moment survives, and the relaxation keeps the starting symmetry unless such an order lowers it. All this is at 0 K, for perfectly ordered crystals, without zero-point energy, spin–orbit coupling or a Hubbard U. VASP gives the energies, forces and stresses, and our own optimiser moves the atoms and the cell, with the stress corrected for the finite cutoff."}, "structure": {"cell": {"a": 9.386}, "sites": [["Zr", "4a", 0.2513, 0.2513, 0.2513], ["W", "4a", 0.5897, 0.5897, 0.5897], ["W", "4a", 0.8522, 0.8522, 0.8522], ["O", "4a", 0.4822, 0.4822, 0.4822], ["O", "4a", 0.7435, 0.7435, 0.7435], ["O", "12b", 0.0388, 0.8082, 0.8193], ["O", "12b", 0.0444, 0.3033, 0.186]], "relaxed_in": "vdW-DF2", "starting_structure": "a measured one from the Crystallography Open Database", "before_relaxation": {"space_group": "P2_13", "cell": {"a": 9.155}, "sites": [["Zr", "4a", 0.2515, 0.2515, 0.2515], ["W", "4a", 0.5913, 0.5913, 0.5913], ["W", "4a", 0.8509, 0.8509, 0.8509], ["O", "4a", 0.4833, 0.4833, 0.4833], ["O", "4a", 0.7414, 0.7414, 0.7414], ["O", "12b", 0.0381, 0.8058, 0.82], ["O", "12b", 0.0427, 0.3026, 0.1883]]}}, "values": {"volume_Å3_per_atom": 18.79, "density_g_per_cm3": 4.71, "formation_energy_eV_per_atom": -2.851, "band_gap_eV": 3.56, "least_direct_gap_eV": 3.63, "magnetic_order": "none"}, "measured": ["Measured at an unlisted temperature: a = 9.155 Å (Acta Crystallographica C 51, 2210, 1995; COD 1000396). The relaxed volume is 7.8% larger. In the measured cell, the relaxed fractional coordinates put every atom within 0.04 Å of its measured place."], "notes_on_the_results": {"notes": ["Relaxed ZrW₂O₈: space group P2_13, 44 atoms in the primitive cell, 18.79 Å³ per atom, 4.71 g/cm³", "Neighbours: Zr has 6 O (3 at 2.09 and 3 at 2.14 Å) [ZrO₆ octahedron]. W1 has 5 O (1 at 1.75, 3 at 1.85 and 1 at 2.50 Å). W2 has 4 O (1 at 1.77 and 3 at 1.83 Å) [WO₄ tetrahedron]. O1 has 1 W at 1.75 Å. O2 has 2 W at 1.77 and 2.50 Å (180° apart). O3 and O4 have 1 W at 1.83 to 1.85 Å and 1 Zr at 2.09 to 2.14 Å (W–O–Zr 154 to 172°). The shortest Zr–W distance is 3.84 Å.", "Formation energy: −2.851 eV per atom, from hcp Zr (space group P6_3/mmc), bcc W (space group Im-3m) and O₂ molecules.", "Magnetism: no moments survive from a start with parallel spins.", "Band gap (vdW-DF2): 3.56 eV, indirect, from R to a point near k = (0.43, 0, 0). The least direct gap is 3.63 eV, at a point near k = (0.43, 0, 0). Here k is in the reciprocal axes of the conventional cell."]}, "run_times": {"this_calculation": ["The learned potential PET-MAD, first guess at the structure, which DFT may not use (44 atoms): 13 s on 4 vCPUs (Intel Xeon).", "VASP, vdW-DF2 single point, 2 runs (44 atoms): 4.6 min (32 k-points) and 6.9 min (2×2×2 k-mesh, spin-polarised, light settings) on 32 vCPUs (AMD EPYC).", "The learned potential PET-OMat, finite-difference Hessian to precondition DFT's relaxation (44 atoms): 11 s on 4 vCPUs (AMD EPYC).", "VASP, vdW-DF2 relaxation (44 atoms, 2×2×2 k-mesh, 6 steps): 53 min on 32 vCPUs (AMD EPYC).", "VASP, vdW-DF2 single point with band energies (44 atoms, 3×3×3 k-mesh, bands at 88 k-points): 36 min on 32 vCPUs (AMD EPYC).", "Together these used 54 vCPU-hours."]}}